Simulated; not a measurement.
{"reaction": "AuCl(NMe3) → AuCl + NMe3", "what": "Loss of NMe3 from chloro(trimethylamine)gold as a neutral molecule, in the gas", "ligands": {"NMe3": "trimethylamine"}, "about": "Each species is calculated as one uncharged molecule in vacuum, in its lowest form found, whatever its form in a real solid, liquid or vapour. Molecules are chosen to fill series, and some have never been made.", "series": ["Loss of NMe3 from MCl(NMe3) as a neutral molecule, in the gas", "Loss of L from AuClL as a neutral molecule, in the gas"], "method": {"program": "The DFT code, in Gaussian basis sets, with all electrons and scalar relativity (X2C).", "structures": "Shapes, conformers and spins were searched with the learned potential OrbMol-v2. The lowest few of each spin were then relaxed in PBE0-D3(BJ), which also gave the harmonic vibrations. That used x2c-TZVPPall on C and H, and the energies' basis on other atoms.", "energies": "Single points on those structures, each with a search for lower electronic states, in x2c-TZVPPall (quadruple zeta from K on) with added diffuse functions, and with no counterpoise correction. Open shells are unrestricted, and so is a singlet where that lowers it. Each species has the spin that is lowest in ωB97M-V, which is the main method. ωB97M(2) is a double hybrid. Its second-order term can fail badly for a partly filled d shell, above all in the first row.", "CCSD(T)": "On restricted Hartree–Fock orbitals, in x2c-TZVPPall, plus MP2's change on going to x2c-QZVPPall with added diffuse functions. Hf to Hg instead have cc-pwCVTZ-PP and cc-pwCVQZ-PP, with core potentials. The valence is correlated, with any shells just under it, and the rest is frozen. It isn't extrapolated to a complete basis.", "thermal_terms": "An ideal gas at 1 bar, of rigid rotors with PBE0-D3(BJ)'s unscaled harmonic vibrations. The entropy of modes under about 100 cm⁻¹ is damped by Grimme's formula. Only one conformer counts, so entropies and free energies of floppy molecules are rough. All the methods share these terms, and the spin–orbit shift.", "charges_and_bond_orders": "Intrinsic charges and spin populations come from the DFT code's own form of intrinsic atomic orbitals, and bond orders are Wiberg–Mayer indices in similar orbitals.", "spin_orbit_coupling": "Its shift is that of self-consistent two-component PBE0, in a triple-zeta basis with spin–orbit core potentials on heavy atoms. A light degenerate radical has its first-order lowering instead, and a free F, Cl or Br atom has its hydride's shift plus that lowering (an atom's from the DFT code's built-in PBE atom)."}, "check_against_measurements": "On 25 measured binding enthalpies of neutral ligands (mostly CO on transition metals, and amines and ethers on group 13), ωB97M-V is off by a mean of 13 kJ/mol (12%), and misses the marks that were set beforehand. Its changes between like molecules are 52% off, and 23 of the 27 clear ones have the right sign. The other methods' mean errors are PBE0-D3(BJ) 14% (a miss), r²SCAN-D4 17% (a miss), ωB97M(2) 27% (a miss), CCSD(T) 9.9% on 18. CCSD(T)'s leaves out 2 cases with a free Cu atom or opposed spins, withheld by a rule made after this check showed that such values can be far off.", "check_of_the_search": "Of 139 random reactions that were searched again, with 2.5 times the effort and other random starts, 0 of 263 species and 2 of 32 saddles came out over 4 kJ/mol lower. The largest fall in a barrier was 41 kJ/mol (13%). The reaction enthalpies moved by a mean of 0.1 kJ/mol (0.04%). That leaves out 1 whose repeat hadn't ended.", "products_less_reactants": {"enthalpy_at_298_K_kJ_per_mol": {"ωB97M-V": 194.8, "PBE0-D3(BJ)": 198.8, "r²SCAN-D4": 213.9, "ωB97M(2)": 214.7, "CCSD(T)": 214.1}, "agreement": "The 5 values agree on its sign. They span 20 kJ/mol, or 10% of ωB97M-V's.", "its_parts_kJ_per_mol": {"ωB97M-V electronic energy": 200.5, "spin–orbit shift": 2.8, "PBE0-D3(BJ) zero-point energy": -9.8, "heating to 298 K": 1.3}, "PBE0-D3(BJ)_entropy_at_298_K_J_per_mol_K": 162, "ωB97M-V_Gibbs_energy_at_1_bar_kJ_per_mol": {"298 K": 147, "500 K": 113, "700 K": 80}, "D3(BJ)_dispersion's_part_of_PBE0's_value_kJ_per_mol": 13.9}, "the_broken_bond_in_PBE0-D3(BJ)": {"ligand": "NMe3", "distances_Å": {"Au–N": 2.095}, "bond_order": 0.35, "relaxed_force_constant_N_per_m": 185, "ligand's_intrinsic_charge_e": 0.23, "ligand's_Bader_charge_e": 0.24, "electronic_energy_to_part_the_unrelaxed_fragments_kJ_per_mol": 211, "their_relaxation_afterwards_kJ_per_mol": {"the rest": 0, "the ligand": -5}}, "ceilings_on_the_rate": {"method": "A rough ceiling, as no path was searched: the equilibrium constant, times the rate at which the two products would rejoin if every collision of hard spheres 5 Å across did so, and at most kT/h. A barrier to rejoining, a change of spin or the need to line up makes the real rate lower, perhaps by powers of ten. It's the forward rate alone, in the high-pressure limit, so a small molecule at a reactor's pressure can be far slower, and a surface far faster. The rates aren't checked against measurements, and an error of 10 kJ/mol changes one 8-fold at 300 °C. The methods share their entropies, whose error can be tenfold too, and isn't in the spread.", "200 °C": {"log10_of_the_rate_per_s": {"ωB97M-V": -3.2, "PBE0-D3(BJ)": -3.7, "r²SCAN-D4": -5.3, "ωB97M(2)": -5.4, "CCSD(T)": -5.4}, "spread_across_methods_in_powers_of_ten": 2.2, "in_ωB97M-V": {"set_by": "the products' parting", "ΔH_kJ_per_mol": 193, "log10_of_the_prefactor_of_exp(−ΔH/RT)_per_s": 18.1}}, "300 °C": {"log10_of_the_rate_per_s": {"ωB97M-V": 0.5, "PBE0-D3(BJ)": 0.1, "r²SCAN-D4": -1.2, "ωB97M(2)": -1.3, "CCSD(T)": -1.3}, "spread_across_methods_in_powers_of_ten": 1.8, "in_ωB97M-V": {"set_by": "the products' parting", "ΔH_kJ_per_mol": 192, "log10_of_the_prefactor_of_exp(−ΔH/RT)_per_s": 18.0}}, "400 °C": {"log10_of_the_rate_per_s": {"ωB97M-V": 3.1, "PBE0-D3(BJ)": 2.8, "r²SCAN-D4": 1.6, "ωB97M(2)": 1.6, "CCSD(T)": 1.6}, "spread_across_methods_in_powers_of_ten": 1.5, "in_ωB97M-V": {"set_by": "the products' parting", "ΔH_kJ_per_mol": 191, "log10_of_the_prefactor_of_exp(−ΔH/RT)_per_s": 17.9}}}, "species": [{"species": "AuCl(NMe3)", "name": "chloro(trimethylamine)gold", "formula": "C3H9AuClN", "spin": "singlet", "starts_relaxed": {"by the learned potential": 40, "by DFT, until clearly higher": 1}, "in_PBE0-D3(BJ)": {"bonds_to_the_centre": [{"ligand": "Cl", "count": 1, "distances_Å": {"Au–Cl": 2.226}, "bond_order": 0.61, "relaxed_force_constant_N_per_m": 252, "ligand's_intrinsic_charge_e": -0.56}, {"ligand": "NMe3", "count": 1, "distances_Å": {"Au–N": 2.095}, "bond_order": 0.35, "relaxed_force_constant_N_per_m": 185, "ligand's_intrinsic_charge_e": 0.23}], "angles_degrees": {"Cl–Au–N": [180]}, "centre's_charge_e": {"intrinsic": 0.33, "Bader": 0.27}, "dipole_moment_D": 8.7, "highest_filled_level_eV": -6.82, "orbital_gap_eV": 6.21, "zero_point_energy_kJ_per_mol": 328.0, "entropy_at_298_K_J_per_mol_K": 378, "strongest_harmonic_infrared_bands_[cm⁻¹,km/mol]": [[378, 28], [869, 40], [1497, 43], [1510, 33], [3022, 145]], "atoms_Å": "Au 0.000 0.000 0.000; Cl 2.116 -0.024 0.690; C -2.066 0.508 -2.032; N -1.993 0.020 -0.647; C -2.552 -1.339 -0.587; C -2.791 0.905 0.216; H -3.110 0.518 -2.371; H -1.481 -0.143 -2.678; H -1.658 1.516 -2.085; H -2.506 -1.706 0.436; H -3.595 -1.330 -0.925; H -1.970 -2.000 -1.225; H -2.746 0.548 1.243; H -2.386 1.914 0.175; H -3.834 0.915 -0.122"}}, {"species": "AuCl", "name": "gold monochloride", "formula": "AuCl", "spin": "singlet", "spins_tried": ["singlet", "triplet"], "starts_relaxed": {"by the learned potential": 14, "by DFT, until clearly higher": 2}, "in_PBE0-D3(BJ)": {"bonds_to_the_centre": [{"ligand": "Cl", "count": 1, "distances_Å": {"Au–Cl": 2.212}, "bond_order": 0.87, "relaxed_force_constant_N_per_m": 243, "ligand's_intrinsic_charge_e": -0.42}], "centre's_charge_e": {"intrinsic": 0.42, "Bader": 0.36}, "dipole_moment_D": 3.75, "highest_filled_level_eV": -8.01, "orbital_gap_eV": 4.24, "zero_point_energy_kJ_per_mol": 2.2, "entropy_at_298_K_J_per_mol_K": 252, "strongest_harmonic_infrared_bands_[cm⁻¹,km/mol]": [[371, 10]], "atoms_Å": "Au 0.000 0.000 0.000; Cl 0.393 0.899 1.983"}}, {"species": "NMe3", "name": "trimethylamine", "formula": "C3H9N", "smiles": "CN(C)C", "spin": "singlet"}], "run_times": ["search over shapes, conformers and spins, with the learned potential OrbMol-v2, 3 runs (2 to 15 atoms): 10 to 51 s each on 4 vCPUs (AMD EPYC).", "PBE0-D3(BJ) relaxations and vibrations, in the DFT code (15 atoms): 161 s on 8 vCPUs (AMD EPYC).", "single points in four functionals, with PBE0's charges and bond orders, in the DFT code (15 atoms): 137 s on 8 vCPUs (AMD EPYC).", "PBE0-D3(BJ) relaxations and vibrations, in the DFT code, 2 runs (2 to 13 atoms): 19 to 69 s each on 4 vCPUs (AMD EPYC).", "single points in four functionals, with PBE0's charges and bond orders, in the DFT code, 2 runs (2 to 13 atoms): 40 to 54 s each on 4 vCPUs (AMD EPYC).", "PBE0 single points without and with spin–orbit coupling, in the DFT code, 3 runs (2 to 15 atoms): 5 to 26 s each on 4 vCPUs (AMD EPYC).", "CCSD(T) in a triple-zeta basis, and MP2 in a quadruple-zeta one, in the DFT code (15 atoms): 370 s on 16 vCPUs (AMD EPYC).", "CCSD(T) in a triple-zeta basis, and MP2 in a quadruple-zeta one, in the DFT code, 2 runs (2 to 13 atoms): 7 to 22 s each on 8 vCPUs (AMD EPYC).", "PBE0-D3(BJ) single points of the two unrelaxed fragments, in the DFT code (2 atoms): 20 s on 4 vCPUs (AMD EPYC)."]}